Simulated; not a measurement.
{"formula": "CrMnP", "space_group": "P-62m", "property": "plasma frequency and Fermi velocity", "method": {"name": "r²SCAN", "program": "The DFT code and BoltzTraP2 26.3.1", "known_error": "In our tests on 28 metals, its plasma frequencies missed the measured ones by 13% in the median and were mostly too high, most of all in the magnets Fe and FeSn, at 1.7 and 2.6 times the measured."}, "notes": ["BoltzTraP2 interpolated the bands from 160 irreducible k-points. The sums over the Fermi surface are at 300 K, without spin–orbit coupling. The plasma frequency is Drude's, unscreened. All electrons are taken to have one mean free path λ, which isn't calculated. Correlations that make electrons heavier are left out.", "These are the figures of the magnetic order that is given, and can change much with that order.", "The remaining notes are on the crystal's structure and ground state.", "r²SCAN puts the magnetic metals Cr, Fe and Co too low in energy beside many of their compounds, so one that has been made can seem unstable, most of all where that element is among its competing phases.", "r²SCAN can give a metal moments that are too large, or that the real one lacks, and can choose the wrong order.", "r²SCAN's large moments on Cr or Mn made several metals' volumes over 5% too large in our tests."], "caution": "The crystal's structure or ground state is in some doubt; see the notes after the results.", "values": {"plasma_frequency_eV": 2.1, "rms_fermi_velocity_1e5_m_per_s": 2.67, "resistivity_times_mean_free_path_1e-16_ohm_m2": 32.9, "lowest_plasma_frequency_eV": 1.83, "highest_plasma_frequency_eV": 2.55, "resistivity_times_mean_free_path_along_best_axis_1e-16_ohm_m2": 22.6, "resistivity_times_mean_free_path_along_worst_axis_1e-16_ohm_m2": 42.7, "spin_polarisation_of_current_percent": 7}, "structure": {"cell": {"a": 6.247, "c": 3.631}, "sites": [["Cr", "3f", 0.3936, 0, 0], ["Mn", "3g", 0.7419, 0, 0.5], ["P", "1a", 0, 0, 0], ["P", "2d", "1/3", "2/3", 0.5]], "relaxed_in": "r²SCAN", "starting_structure": "a calculated one from the Open Quantum Materials Database"}, "ground_state": {"method": "r²SCAN", "program": "dft", "energy_above_hull_meV_per_atom": 21, "magnetic_order": "ferrimagnetic"}, "notes_on_the_results": {"notes": ["The plasma frequency is 1.83 eV in the ab plane and 2.55 along c, with a root mean square of 2.10.", "The resistivity times λ is 42.7 × 10⁻¹⁶ Ω m² in the ab plane and 22.6 along c, with a harmonic mean of 32.9.", "The mean plasma frequency is 1.54 eV for the majority spin and 1.43 eV for the minority spin, which add in squares. In these sums the two spins have 0.27 and 0.05 states per eV and atom, with root-mean-square velocities of 2.13 and 4.61 × 10⁵ m/s. With one relaxation time, the current's spin polarisation is 7%, in favour of the majority spin.", "The remaining notes are on the crystal's structure and ground state.", "The crystal lies 21 meV per atom above another structure of this formula, one built by analogy with a form of CrFeP, in space group Pnma."]}, "run_times": {"this_property": ["r²SCAN single point with band energies, 3 runs (9 atoms, 896 k-points, spin-polarised): from 16 s (bands at 70 k-points) to 34 s (bands at 320 k-points) on 16 vCPUs (AMD EPYC), summing to 70 s.", "BoltzTraP2, band interpolation and Boltzmann transport, 2 runs (9 atoms, 11 bands): 6 s (70 irreducible k-points) and 7 s (160 irreducible k-points) on 4 vCPUs (Intel Xeon).", "Together these used 20 vCPU-minutes."]}}